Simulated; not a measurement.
{"formula": "IrPd3B2", "space_group": "C2/m", "property": "relaxed structure and formation energy", "method": {"name": "r²SCAN", "program": "our DFT code", "known_error": "On alloys and other crystals with few anions or none in our tests, it missed measured formation enthalpies by 0.05 eV per atom and volumes by 1.5% on average. Its competing phases and elements may have used any of our builds. Put on one zero, their energies agreed within 0.13 meV per atom in nine of ten, but about one magnetic run in fifty ended in another state."}, "notes": ["A learned potential took the relaxation's first steps, and DFT finished it. No distortion of lower symmetry was looked for, except any that an order of spins or orbitals brings, so the crystal may be unstable against one.", "The values with spin–orbit coupling rest on a further run, with no atom moved. All the others leave it out. In our tests on six compounds, our DFT code and VASP differed by 0.01 eV per atom on average in the coupling's effect on the formation energy.", "The hull is built from a list of measured and predicted phases of these elements, in the same method. Most of those were relaxed by a learned potential and then loosely by DFT, which in a few left the potential's cell as it was.", "In our tests the cohesive energies of 22 transition metals missed by 0.4 eV per atom on average, and a compound carries its elements' errors in proportion.", "The states at the Fermi level are averaged over about 0.1 eV.", "A label such as Pd1 counts that element's sites, in the structure's order.", "The formation energy is relative to fcc Ir, fcc Pd (ferromagnetic in r²SCAN, unlike the real metal; the moments lower that metal by about 10 meV per Pd atom) and α-rhombohedral B.", "Our list of phases has no other structure of this formula, so none was compared."], "structure": {"cell": {"a": 12.274, "b": 3.331, "c": 8.317, "beta": 116.57}, "sites": [["Ir", "4i", 0.0754, 0, 0.1801], ["Pd", "4i", 0.1721, 0, 0.5417], ["Pd", "4i", 0.2818, 0, 0.9041], ["Pd", "4i", 0.4373, 0, 0.2898], ["B", "4i", 0.1111, 0, 0.9352], ["B", "4i", 0.3701, 0, 0.655]], "relaxed_in": "r²SCAN", "before_relaxation": {"source": "a calculated one from the Alexandria database", "space_group": "C2/m", "cell": {"a": 12.501, "b": 3.299, "c": 8.464, "beta": 117.07}, "sites": [["Ir", "4i", 0.0758, 0, 0.1786], ["Pd", "4i", 0.1712, 0, 0.5407], ["Pd", "4i", 0.2799, 0, 0.9016], ["Pd", "4i", 0.4388, 0, 0.2882], ["B", "4i", 0.1105, 0, 0.9351], ["B", "4i", 0.3689, 0, 0.6535]]}}, "values": {"formation_energy_eV_per_atom": -0.246, "energy_above_hull_meV_per_atom": 45, "cohesive_energy_eV_per_atom": 5.55, "band_gap_eV": 0.0, "states_at_fermi_level_per_eV_per_atom": 0.28, "unenhanced_sommerfeld_coefficient_mJ_per_K2_per_mol_of_atoms": 0.67, "density_g_per_cm3": 11.64, "volume_Å3_per_atom": 12.67, "magnetic_order": "none", "formation_energy_with_spin_orbit_eV_per_atom": -0.236, "band_gap_with_spin_orbit_eV": 0.0, "states_at_fermi_level_with_spin_orbit_per_eV_per_atom": 0.29, "dimensions_of_bonding": 3, "is_polar": false, "nearest_neighbours_Å": {"Ir–B": 2.05, "Pd–B": 2.17}, "neighbours": {"Ir": "4 B (1 at 2.05, 2 at 2.07 and 1 at 2.27 Å), 5 Pd (1 at 2.69, 2 at 2.73 and 2 at 2.80 Å) and 1 Ir at 2.73 Å [IrB₄ tetrahedron, uneven bonds, angles 102 to 117°]", "Pd1": "3 B (1 at 2.18 and 2 at 2.23 Å), 1 Ir at 2.69 Å and 5 Pd (1 at 2.70, 2 at 2.85 and 2 at 2.87 Å)", "Pd2": "4 B (2 at 2.17, 1 at 2.22 and 1 at 2.73 Å), 6 Pd at 2.65 to 2.95 Å and 2 Ir at 2.73 Å", "Pd3": "3 B (1 at 2.20 and 2 at 2.37 Å), 2 Ir at 2.80 Å and 5 Pd (2 at 2.87, 1 at 2.91 and 2 at 2.95 Å)", "B1": "2 Ir at 2.05 and 2.27 Å and 5 Pd (2 at 2.17, 1 at 2.22 and 2 at 2.37 Å)", "B2": "2 Ir at 2.07 Å and 5 Pd (4 at 2.18 to 2.23 and 1 at 2.73 Å)"}, "lowest_mixture_of_other_formulas": [{"formula": "Pd2B", "space_group": "Pnnm", "share_of_atoms": 0.5, "formation_energy_eV_per_atom": -0.277, "structure_is_from": "the Materials Project"}, {"formula": "IrPdB", "space_group": "Fdd2", "share_of_atoms": 0.5, "formation_energy_eV_per_atom": -0.306, "structure_is_from": "the Materials Project"}], "energy_above_that_mixture_meV_per_atom": 45}, "notes_on_the_results": {"notes": ["No lower state came from starting with parallel or opposed spins.", "Its electrons could fill whole bands, but these overlap the next by at least 0.85 eV."]}, "run_times": {"relaxation_and_ground_state": ["The learned potential PET-MAD, first guess at the structure, which DFT may not use (12 atoms): 14 s on 4 vCPUs (Intel Xeon).", "Our DFT code, r²SCAN single point, 5 runs (12 atoms): from 13 s (60 k-points, spin-polarised) to 20 s (225 k-points, light settings) on 4 vCPUs (Intel Xeon), summing to 87 s.", "Our DFT code, r²SCAN single point, 9 runs: from 9 s (12 atoms, 225 k-points, spin-polarised, light settings) to 59 s (24 atoms, 120 k-points, spin-polarised, light settings) on 16 vCPUs (Intel Xeon), summing to 4.0 min.", "Our DFT code, r²SCAN relaxation (12 atoms, 288 k-points, 6 steps): 14 s on 16 vCPUs (Intel Xeon).", "Our DFT code, r²SCAN single point with band energies (12 atoms, 288 k-points, bands at 424 k-points): 27 s on 16 vCPUs (Intel Xeon).", "Our DFT code, r²SCAN single point with density of states (12 atoms, 144 k-points, 1,152-point k-mesh for the density of states): 17 s on 16 vCPUs (Intel Xeon).", "Our DFT code, r²SCAN+SOC single point with density of states (12 atoms, 144 k-points, 1,152-point k-mesh for the density of states): 61 s on 16 vCPUs (Intel Xeon).", "Together these used 1.7 vCPU-hours."]}}